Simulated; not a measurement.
{"formula": "TiTa2O6", "space_group": "P4_2/mnm", "property": "orbital make-up of the electronic states", "method": {"name": "r²SCAN+U (U = 1.4 eV on Ti), with Löwdin's projections of the states", "program": "our DFT code", "known_error": "In our tests on eleven compounds of Cr to Ni, VASP's U, which acts on other orbitals than our DFT code's, gave the d states 1 to 9 points more of the valence edge, in one made the lowest empty state another band's, and moved the d states' centre up by up to 0.4 eV and the anion's p down by up to 0.6 in the five where those were compared, while another choice of orbitals often changes a share by 10 to 60% of itself."}, "notes": ["Our DFT code projects the states on free atoms' orbitals, made orthogonal by Löwdin's method, and our own script averages over energy, so counts and shares are approximate.", "A shell's centre is the mean energy of the middle 80% of its filled states, over all its element's atoms, and its marks are the means around their 10% and 90% points. Its count includes its share of the bonds, so a formally empty shell has one too.", "What a shell has below the lowest energy that is counted, as in the 2s bands of N, O and F, is left out, so its count can be short.", "Energies are from the valence-band top, and states are counted down to −12 eV. A shell may have gaps between its marks, so its centre is a mean and needn't be a level. Weight in a distant band can pull a mark far out, and the centre too.", "The U lowers the filled states of the shell that it acts on and raises the empty ones, so these figures depend on its size.", "The shares of the highest filled and the lowest empty state are means over any states that are degenerate with them. Those within 0.3 eV can differ, since a flatter band nearby can outweigh that state.", "The rest of the states lies in shells that aren't named, such as most elements' outer s, or in no orbital, as between the atoms. Most metals' empty p shells aren't projected on, so their neighbours' counts and shares take in part of that weight.", "These states are calculated without spin–orbit coupling, which would split Ta 5d.", "The remaining notes are on the crystal's structure and ground state.", "r²SCAN+U can choose the wrong magnetic order, or give one to a crystal that really has none.", "A U can give moments to a compound with one d electron that really has none, as it does the metal SrVO₃, and VO₂, whose ions really pair."], "caution": "The crystal's structure or ground state is in some doubt; see the notes after the results.", "values": {"filled_shells": {"Ti 3d": {"electrons_per_atom": 2.3, "centre_eV": -2.05, "lower_mark_eV": -7.1, "upper_mark_eV": -0.1}, "Ta 5d": {"electrons_per_atom": 2.3, "centre_eV": -7.01, "lower_mark_eV": -8.5, "upper_mark_eV": -3.5}, "O 2p": {"electrons_per_atom": 4.9, "centre_eV": -5.82, "lower_mark_eV": -8.1, "upper_mark_eV": -4.1}}, "shares_within_0.3_eV_of_the_valence_band_top_percent": {"Ti 3d": 74, "Ta 5d": 16, "O 2p": 9, "the rest": 1}, "shares_within_0.3_eV_of_the_conduction_band_bottom_percent": {"Ta 5d": 80, "Ti 3d": 12, "O 2p": 7, "the rest": 1}, "shares_of_the_highest_filled_state_percent": {"Ti 3d": 82, "O 2p": 11, "Ta 5d": 6, "the rest": 1}, "shares_of_the_lowest_empty_state_percent": {"Ta 5d": 93, "O 2p": 6}}, "structure": {"cell": {"a": 4.814, "c": 9.144}, "sites": [["Ti", "2a", 0, 0, 0], ["Ta", "4e", 0, 0, 0.3292], ["O", "4f", 0.3139, 0.3139, 0], ["O", "8j", 0.2924, 0.2924, 0.3227]], "relaxed_in": "r²SCAN+U (U = 1.4 eV on Ti)", "starting_structure": "a calculated one from the Alexandria database"}, "ground_state": {"method": "r²SCAN+U", "program": "our DFT code", "energy_above_hull_meV_per_atom": 18, "magnetic_order": "antiferromagnetic"}, "notes_on_the_results": {"notes": ["The remaining notes are on the crystal's structure and ground state.", "The electrons with a U may settle in several states, and this is the lowest that a search found in this cell."]}, "run_times": {"this_property": ["Our DFT code, r²SCAN+U single point with density of states (36 atoms, 72 k-points, 432-point k-mesh for the density of states, spin-polarised): 2.2 min on 16 vCPUs (AMD EPYC)."]}}